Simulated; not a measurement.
{"formula": "Ce9YO20", "space_group": "P-1", "property": "Bader charges", "method": {"name": "r²SCAN, with Bader's analysis of the density", "program": "our DFT code", "known_error": "In our tests on over 100 crystals, our DFT code's and VASP's mean charges of an element differed by 0.01 e in the median, and by about 0.3 e at most, in perchlorates, where our DFT code's match a calculation with all the electrons."}, "notes": ["A Bader charge is not an oxidation state: in a salt it's usually smaller, and in an alloy it also counts how the atoms share the space.", "Our own script averages the atoms' charges, and gives any maximum of the density on a bond between two like atoms of a non-metal or metalloid to those atoms.", "Electrons between the atoms, as in an electride, count as an atom's unless the density has a maximum there.", "The remaining notes are on the crystal's structure and ground state.", "r²SCAN leaves the 4f electron of trivalent Ce at the Fermi level, which can make an insulator a metal. A partly filled 4f shell has several states in r²SCAN, and a calculation can end in one that is up to 0.1 eV per atom above the lowest."], "caution": "The crystal's structure or ground state is in some doubt; see the notes after the results.", "values": {"mean_charges_e": {"Ce": 2.4, "Y": 2.28, "O": -1.19}, "mean_basin_volumes_Å3": {"Ce": 14.9, "Y": 12.1, "O": 12.7}}, "structure": {"cell": {"a": 6.654, "b": 7.683, "c": 8.588, "alpha": 102.92, "beta": 97.41, "gamma": 106.78}, "sites": [["Ce", "1a", 0, 0, 0], ["Ce", "2i", 0.1998, 0.4002, 0.3979], ["Ce", "2i", 0.1994, 0.8986, 0.3982], ["Ce", "2i", 0.3972, 0.7985, 0.8007], ["Ce", "2i", 0.4002, 0.3012, 0.8013], ["Y", "1c", 0, 0.5, 0], ["O", "2i", 0.0502, 0.2225, 0.8485], ["O", "2i", 0.0495, 0.7266, 0.849], ["O", "2i", 0.1489, 0.6741, 0.5493], ["O", "2i", 0.1499, 0.175, 0.5485], ["O", "2i", 0.2521, 0.1254, 0.2495], ["O", "2i", 0.2524, 0.6261, 0.2515], ["O", "2i", 0.351, 0.075, 0.9504], ["O", "2i", 0.352, 0.5755, 0.9491], ["O", "2i", 0.4485, 0.0239, 0.6498], ["O", "2i", 0.4487, 0.5251, 0.6494]], "relaxed_in": "r²SCAN", "starting_structure": "a calculated one from the Materials Project"}, "ground_state": {"method": "r²SCAN", "program": "our DFT code", "energy_above_hull_meV_per_atom": 36, "magnetic_order": "none"}, "notes_on_the_results": {"notes": ["The remaining notes are on the crystal's structure and ground state.", "The ground state's Fermi level lies less than 0.1 eV below a gap of about 2.2 eV, with 1 hole between them for every 30 atoms. A functional without exact exchange, or a high symmetry, can spread out a carrier that the real crystal traps."]}, "run_times": {"this_property": ["Our DFT code, r²SCAN single point with Bader charges (30 atoms, 560 k-points): 9.5 min on 16 vCPUs (Intel Xeon)."]}}